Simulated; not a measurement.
{"formula": "BaTe2F10", "space_group": "C2/c", "property": "point defect", "of": {"defect": "La on Ba's site"}, "method": {"name": "DD-RSH-CAM supercell at one k-point, with the atoms held where r²SCAN+rVV10 left them after a search in PBEsol, and corrected for its size", "program": "VASP 6.6.1, with our DFT code for the band gap and the permittivities, and pydefect 0.10.1 for the correction", "known_error": "Seventeen donors' levels were 0.19 eV from measured ones on average, but the six deeper than 0.1 eV were 0.4 off and the worst 1.7."}, "notes": ["Charges from +1 to −1 were calculated, in a supercell of 78 atoms whose images lie 10.0 Å apart. There, at one mean-value k-point, away from Γ, VASP relaxed twelve defect structures with PBEsol, and then, with r²SCAN+rVV10, the best at each charge that the defect held. A relaxation stops, often at its first step in the second functional, once it is predicted to gain under 4 meV more in the first or 8 meV in the second, and that gain is counted. One that runs out of steps may have up to 50 meV left. The size correction (after Kumagai and Oba) uses a static permittivity of 6.4 to 10.0 by axis.", "Where La has a partly filled d or f shell, its levels are less sure, since its structures and spins come from semilocal functionals, and a hybrid too can misplace such a shell.", "This La has its usual valence at a charge of +1, so at −1 the last electrons may be trapped on the host's atoms beside it. Only the nearest neighbours are listed, so longer bonds may be left out.", "In our tests on seven alkali halides, DD-RSH-CAM's gap was within 0.45 eV of the measured one in five, and 0.8 and 1.3 eV too wide in the two fluorides. So this gap may be too wide, and levels may lie nearer one edge or both than is given.", "The remaining notes are on the crystal's structure and ground state.", "The gap of a halide in r²SCAN+rVV10 is typically 25 to 35% too narrow, by our tests."], "caution": "Some of these results are doubtful; see the notes after them.", "values": {"host_band_gap_eV": 9.07, "stable_charges": [1, -1], "transition_levels": [{"charges": "+1/-1", "above_valence_band_eV": 5.98, "below_conduction_band_eV": 3.09}]}, "structure": {"cell": {"a": 17.112, "b": 4.816, "c": 9.992, "beta": 111.54}, "sites": [["Ba", "4e", 0, 0.04, 0.25], ["Te", "8f", 0.1606, 0.452, 0.5642], ["F", "8f", 0.061, 0.2538, 0.555], ["F", "8f", 0.0737, 0.4389, 0.8695], ["F", "8f", 0.1094, 0.2747, 0.1522], ["F", "8f", 0.1676, 0.0968, 0.4625], ["F", "8f", 0.2024, 0.2612, 0.7485]], "relaxed_in": "r²SCAN+rVV10", "starting_structure": "a calculated one from the Materials Project"}, "ground_state": {"method": "r²SCAN+rVV10", "program": "our DFT code", "energy_above_hull_meV_per_atom": 0, "magnetic_order": "none"}, "notes_on_the_results": {"notes": ["VASP then ran DD-RSH-CAM on three of the defect's structures and on the perfect cell, with the atoms held. Those are the states that were stable in r²SCAN or might become so, with any other spin that lay lowest in PBEsol but that neither of the two could hold, and the hybrid hasn't tested any other charge. The valence-band top is the perfect cell's highest level, moved by r²SCAN's step from its k-point to the true top, and the gap of 9.1 eV is DD-RSH-CAM's by our DFT code. These values leave out spin–orbit coupling, which narrows the ground state's gap by 0.10 eV. DD-RSH-CAM's share of exact exchange falls from 100% at short range to 39% at long range, which is the inverse of the crystal's electronic permittivity, and is half way between at 0.3 Å.", "As the Fermi level rises through the gap, the defect's charge goes from +1 to −1. (+1/−1) lies 5.98 eV above the valence-band top and 3.09 eV below the conduction-band bottom. It takes more than one electron at once (negative U), and there the charge 0 lies 0.30 eV higher.", "Counting from the valence-band top, the study from r²SCAN+rVV10's energies, in HSE06's gap of 6.6 eV, has (+1/−1) at 4.41 eV. That puts (+1/−1) 2.14 eV below HSE06's conduction-band bottom.", "At a charge of +1, it has 12 F at 2.39 to 2.95 Å, where Ba had 12 F at 2.66 to 3.02 Å. At a charge of −1, it has 9 F at 2.15 to 2.99 Å, where Ba had 12 F at 2.66 to 3.02 Å (of which 3 F are now 3.15 to 3.32 Å away), and lies 0.3 Å off the site, and one F atom has moved 1.2 Å off its site.", "At a charge of −1, DD-RSH-CAM leaves a force of 2.1 eV/Å, net of any in the perfect cell, on an atom, so that state might gain up to some tenths of an eV by relaxing."]}, "run_times": {"this_property": ["Our DFT code, r²SCAN DFPT permittivity and Born charges with their ground state (26 atoms, 30 k-points, further k-points of its own for the field's response): 19 s on 16 vCPUs (AMD EPYC).", "Our DFT code, RPA@r²SCAN dielectric matrix at one q-point with its ground state (26 atoms, 3 k-points, 1,598 empty bands, 150 eV screening cutoff): 46 s on 16 vCPUs (AMD EPYC).", "Our DFT code, DD-RSH-CAM single point (26 atoms, 16 k-points): 1.9 min on 16 vCPUs (AMD EPYC).", "Our DFT code, DD-RSH-CAM's screened stand-in single point with band energies (26 atoms, 16 k-points, bands at 4 k-points): 2.5 min on 16 vCPUs (AMD EPYC).", "Our DFT code, r²SCAN single point (26 atoms, 30 k-points): 13 s on 4 vCPUs (AMD EPYC).", "Our DFT code, r²SCAN single point (26 atoms, 108 k-points): 18 s on 16 vCPUs (AMD EPYC).", "Our DFT code, r²SCAN single point with band energies, 3 runs (26 atoms, 30 k-points): from 12 s (bands at 33 k-points) to 14 s (bands at 67 k-points) on 16 vCPUs (AMD EPYC), summing to 39 s.", "Our DFT code, HSE06 single point with band energies (26 atoms, 16 k-points, bands at 4 k-points): 2.2 min on 16 vCPUs (AMD EPYC).", "Our DFT code, r²SCAN single point with band energies (26 atoms, 60 k-points, bands at 4 k-points): 23 s on 4 vCPUs (Intel Xeon 6975P-C).", "Our DFT code, r²SCAN DFPT Γ-point phonons, permittivity and Born charges with their ground state (26 atoms, 30 k-points, further k-points of its own for the field's response): 77 s on 16 vCPUs (AMD EPYC).", "pydefect, finite-size charge corrections, 13 runs: 2 to 3 s each on 4 vCPUs, summing to 27 s.", "Its runs, timed or not, include those on the perfect crystal, and the semilocal search for the defect's structures."]}}